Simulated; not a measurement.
{"formula": "Sc4CTe2S", "space_group": "P2/m", "property": "optical response and colour of a metal", "method": {"name": "r²SCAN", "program": "dft", "known_error": "In our tests on 21 metals, its reflectance near 633 nm missed the measured one by 4 percentage points in the median, but by 19 to 28 in copper, TiN and AuAl₂, and in an earlier test by 38 in VN."}, "notes": ["The spectrum is that of independent particles, without local fields or spin–orbit coupling. The free electrons' damping isn't calculated, but taken as 0.1 eV. The transitions between bands are smeared by 0.1 eV, and their lifetimes, which would smooth peaks and dips, are left out.", "A reflectance is a flat surface's at normal incidence, and the colour is that of its mirror reflection in daylight. They and ε are means over polarisations. The film is free-standing and has that mean ε, and the sunlight is AM1.5G. The sphere is far smaller than the wavelength, and a value for a range is a mean over photon energy. The dip is the lowest clear local minimum from 390 to 750 nm, and its place is only rough.", "The lowest plasmon is taken as the first energy at which ε₁ rises through zero with an ε₂ under 2, or under 5 if that zero is sharp. The strongest peak of energy loss can lie far higher. Over 8 eV ε₁ often grazes zero, so the plasmon can be many eV wide, and another zero could have counted. Its energy hasn't been tested against measurement."], "values": {"unscreened_plasma_energy_of_free_electrons_eV": 2.5, "least_unscreened_plasma_energy_over_polarisations_eV": 1.47, "polarisation_of_plasmon_and_onset": "in the direction in which the crystal conducts best", "lowest_plasmon_eV": 17.68, "interband_onset_eV": null, "reflectance_percent": {"450 nm": 33, "550 nm": 31, "633 nm": 31, "650 nm": 31}, "permittivity_at_633_nm": {"ε1": 7.4, "ε2": 7.9}, "dip_in_reflectance": {"wavelength_nm": 660, "reflectance_percent": 31}, "interband_ε2": {"0.5 eV": 22, "0.75 eV": 11, "1 eV": 14, "1.25 eV": 11, "1.5 eV": 8.6, "2 eV": 7.9, "3 eV": 8.7, "5 eV": 8.7}, "colour_CIELAB": {"L*": 63, "a*": 1, "b*": -2, "C*": 2}, "sunlight_absorbed_by_an_opaque_piece_percent": 62, "daylight_through_a_10_nm_film_percent": 45, "width_of_hyperbolic_range_eV": 0.0, "absorption_of_a_small_sphere_in_water_um2_per_um3": {"400 to 700 nm": 12, "700 to 1350 nm": 8.5}, "mean_interband_ε2_from_800_to_2500_nm": 12}, "structure": {"cell": {"a": 6.545, "b": 3.722, "c": 6.889, "beta": 108.26}, "sites": [["Sc", "2m", 0.2358, 0, 0.8095], ["Sc", "2n", 0.203, 0.5, 0.188], ["C", "1a", 0, 0, 0], ["Te", "1f", 0, 0.5, 0.5], ["Te", "1g", 0.5, 0, 0.5], ["S", "1e", 0.5, 0.5, 0]], "relaxed_in": "r²SCAN", "starting_structure": "a calculated one from the Alexandria database"}, "ground_state": {"method": "r²SCAN", "program": "dft", "energy_above_hull_meV_per_atom": 58, "magnetic_order": "none"}, "notes_on_the_results": {"notes": ["The free electrons' plasma energy is 2.50 eV (2.9 along b, 2.9 at 5° from a and 1.5 nearly perpendicular to the ab plane). The plasmon is given for light polarised in the direction in which the crystal conducts best. That polarisation's ε₁ first rises through zero at 0.75 eV, but with an ε₂ of 14 that is too damped to count as a plasmon. The lowest zero that is sharp, or has little loss, is the plasmon at 17.68 eV.", "Up to 8 eV, the mean ε₂ of the transitions between bands has a local peak of 10 at 3.7 eV. For light polarised in the direction in which the crystal conducts best, the ε₂ of the transitions between bands is already over 1 at 0.3 eV, the lowest energy that is looked at, so no onset is given. A clear window, in which it stays under 1 just above the plasmon, is looked for only where the plasmon lies under 5 eV.", "At 633 nm, by axis, ε is 3.9 + 5.4i along b, 5.7 + 6.3i nearly perpendicular to the bc plane and 13 + 12i at 4° from c. Depending on the polarisation, the reflectance runs from 25 to 41%, a contrast of 16 points.", "Between 0.5 and 5 eV, a small sphere of it in water absorbs with its most prominent peak at 1.60 eV, where its cross-section for each volume is 13 μm² per μm³ and ε is −0.58 + 6.7i for the polarisation that absorbs most. By 5 eV that cross-section has risen further, to 44. The sphere's plasmon needs ε₁ near −3.5 and a small ε₂.", "From 5.43 eV to 7.71 eV, ε₁ is negative for one polarisation and positive for another, and that is the widest of several such stretches. But to count as hyperbolic it has to be larger in size than ε₂ in both, and no such range is 0.05 eV wide. Within that stretch it comes nearest at 6.84 eV, where ε is −0.94 + 6.0i nearly perpendicular to the ab plane and 0.85 + 5.6i along b."]}, "run_times": {"this_property": ["r²SCAN single point with independent-particle optics (8 atoms, 384 k-points, 192-point k-mesh for the optics, 111 bands, k·p interpolation between the k-points): 1.8 min on 4 vCPUs (AMD EPYC)."]}}